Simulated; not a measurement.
{"formula": "MgHgCl4", "space_group": "C2/m", "property": "refractive index and optical absorption", "method": {"name": "r²SCAN+rVV10 by independent particles, moved to HSE06's gap, without excitons, local fields, phonons or spin–orbit coupling", "program": "dft", "known_error": "In our tests on 54 crystals with direct gaps over 1.2 eV, it missed the refractive index measured below the gap by 3% on average, while Abbe numbers were about a quarter too high, and absorption near the edge was often only half the measured."}, "notes": ["Local fields would lower the index and the absorption most for light polarised perpendicular to its layers. In our tests on four layered semiconductors, that index less the one within the layers was 0.2 to 0.6 too high, so a large birefringence may be half the real one, and a small one many times too small or of the wrong sign. If p, d or f levels of Hg form a band edge, spin–orbit coupling mixes them, which can brighten a weak or forbidden transition, though not one that parity forbids, and can shrink the spread between polarisations.", "The onsets share the error of HSE06's gap. In our tests on 150 semiconductors to which it gave 1 to 4 eV, HSE06 missed the measured gap by 0.3 eV on average, and was up to about 1 eV too narrow in ionic ones.", "The remaining notes are on the crystal's structure and ground state.", "The gap of a halide in r²SCAN+rVV10 is typically 25 to 35% too narrow, by our tests."], "values": {"refractive_index_at_long_wavelengths": 1.88, "electronic_permittivity": 3.53, "refractive_index_at_589_nm": 1.92, "refractive_index_at_589_nm_by_polarisation": {"at 41° from a": 1.88, "along b": 1.94, "at 11° from c": 1.96}, "birefringence_at_long_wavelengths": 0.075, "birefringence_at_589_nm": 0.082, "abbe_number": 28, "onset_of_direct_absorption_at_1_per_μm_eV": 4.15, "onset_above_band_gap_eV": 0.46, "onset_of_direct_absorption_at_10_per_μm_eV": 4.68, "direct_absorption_at_589_nm_per_μm": 0, "efficiency_of_an_ideal_solar_cell_0.5_μm_thick_by_direct_absorption_percent": 0.0}, "structure": {"cell": {"a": 13.392, "b": 3.734, "c": 6.593, "beta": 119.72}, "sites": [["Mg", "2a", 0, 0, 0], ["Hg", "2d", 0, 0.5, 0.5], ["Cl", "4i", 0.1232, 0, 0.438], ["Cl", "4i", 0.3797, 0, 0.027]], "relaxed_in": "r²SCAN+rVV10", "starting_structure": "a calculated one from the Alexandria database"}, "ground_state": {"method": "r²SCAN+rVV10", "program": "dft", "energy_above_hull_meV_per_atom": 31, "magnetic_order": "none"}, "notes_on_the_results": {"notes": ["Every transition is moved up by 0.86 eV, which makes the least direct gap 3.79 eV, as in HSE06. The band gap in HSE06 is 3.69 eV, and without phonons nothing is absorbed between the two.", "The transition across r²SCAN+rVV10's least direct gap, at Γ, is forbidden or nearly so: its Kane energy 2|p|²/m is under 0.01 eV. The first transition at that point whose mean Kane energy is 1 eV or more lies 0.40 eV higher.", "Direct absorption that is under 1 per μm, but can still matter in a thick piece, begins at the least direct gap of 3.79 eV.", "Some polarisation reaches 1 per μm at 4.07 eV, and at 4.21 eV all of them do, a spread of 0.13 eV. The first polarisation lies at 26° from a and the last nearly perpendicular to the ab plane, 69° apart.", "Up to 11 eV, the mean ε₂, smoothed by 0.1 eV, has peaks of 3.6 at 6.1 eV and 3.7 at 8.7 eV."]}, "run_times": {"this_property": ["HSE06 single point with band energies (6 atoms, 72 k-points, bands at 5 k-points): 16 s on 16 vCPUs (Intel Xeon).", "r²SCAN+rVV10 single point with independent-particle optics (6 atoms, 120 k-points, 60-point k-mesh for the optics, 56 bands, k·p interpolation between the k-points): 38 s on 4 vCPUs (Intel Xeon).", "r²SCAN+rVV10 single point with independent-particle optics (6 atoms, 120 k-points, 1 k-point for the optics, 13 empty bands): 15 s on 4 vCPUs (Intel Xeon).", "Together these used 7.8 vCPU-minutes."]}}